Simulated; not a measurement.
{"formula": "Fe3Co", "space_group": "Fm-3m", "property": "dilute substitutional solute", "of": {"solute": "Rh"}, "method": {"name": "r²SCAN supercell, relaxed in a fixed cell and corrected for its strain", "program": "dft", "known_error": "In pure non-magnetic metals, plain r²SCAN missed 22 measured heats of solution by 0.13 eV on average and up to 0.5, 32 changes of volume by 0.6 Å³ and up to 3.8, with transition metals' the worst, and 18 bindings with a vacancy by 0.07 eV and up to 0.2, and all three heats at saturation were 0.3 to 0.7 eV too high; no compound was checked; no magnet was checked in this functional."}, "notes": ["Those differ slightly, which adds to the error of any difference between the runs, and can by itself fail a check.", "One atom of Rh took the place of one of Fe or Co in a ferromagnetic supercell of 64 atoms that repeats every 9.8 Å, and the atoms were relaxed in the fixed cell. Each of three unlike sites was calculated.", "No site between the atoms was calculated. Each relaxation kept its starting symmetry, so a lower form with less would have been missed. Zero-point motion and the entropy of vibrations are left out.", "An element's sites are numbered in the order in which the structure lists them.", "The remaining notes are on the crystal's structure and ground state.", "r²SCAN puts the magnetic metals Cr, Fe and Co too low in energy beside many of their compounds, so one that has been made can seem unstable, most of all where that element is among its competing phases.", "r²SCAN can give a metal moments that are too large, or that the real one lacks, and can choose the wrong order."], "caution": "The crystal's structure or ground state is in some doubt; see the notes after the results.", "values": {"replaces": "Fe", "site": ["Fe", "4a", 0, 0, 0], "heat_of_solution_from_its_element_eV": -0.54, "chemical_potential_of_the_replaced_atom_for_that_heat_from_its_element_eV": -0.02, "heat_of_solution_at_saturation_eV": 0.06, "change_of_volume_Å3_per_solute_atom": 4.6, "solute_moment_μB": 0.9}, "structure": {"cell": {"a": 5.676}, "sites": [["Fe", "4a", 0, 0, 0], ["Fe", "8c", 0.25, 0.25, 0.25], ["Co", "4b", 0.5, 0.5, 0.5]], "relaxed_in": "r²SCAN", "starting_structure": "an ordered model of a disordered alloy, made by putting other elements into a structure from the Materials Project or the Crystallography Open Database and relaxing it with the learned potential PET-OMat"}, "ground_state": {"method": "r²SCAN", "program": "dft", "energy_above_hull_meV_per_atom": 17, "magnetic_order": "ferromagnetic"}, "notes_on_the_results": {"notes": ["Its heat of solution on Fe1 is −0.54 eV, counted from fcc Rh (space group Fm-3m), so dissolving it gives off heat. That is for the growth of the host that favours the solute most, with a chemical potential, counted from the element at 0 K, of −0.02 eV for Fe, in equilibrium with solid Fe₅Co₂ from Alexandria. It would be −0.46 eV on Co and −0.05 eV on Fe2, in the growth that favours each. At saturation the heat on Fe1 is 0.06 eV, with chemical potentials, counted from the elements at 0 K, of −0.59 eV for Rh and −0.02 eV for Fe, in equilibrium with solid Fe₅Co₂ from Alexandria and solid Fe₃Rh from Alexandria. That heat depends on how stable solid Fe₅Co₂ and solid Fe₃Rh really are, for which only a predicted structure was used. The higher that is, the less dissolves.", "Relaxing moves the nearest atoms: 8 Fe by 0.04 Å outwards on average; 6 Co by 0.01 Å outwards on average. By the cell's stress and the host's bulk modulus, each atom of Rh would swell the crystal by 4.6 Å³, or 40% of a mean atom's volume. For the fixed cell's strain, 0.01 eV has been taken off its energy there. The Rh has a moment of 0.90 μB, along the host's. It changes the crystal's net moment by −0.83 μB.", "The remaining notes are on the crystal's structure and ground state.", "Another structure of this formula, one from the Materials Project in space group P4/mmm, lies 11 meV per atom below the crystal."]}, "run_times": {"this_property": ["Choice of a supercell: 3 s on 16 vCPUs (AMD EPYC).", "r²SCAN single point, 3 runs (4 atoms, 3,456 k-points, spin-polarised): 10 to 12 s each on 4 vCPUs, summing to 33 s.", "r²SCAN single point, 6 runs (64 atoms, spin-polarised): from 35 s (3×3×3 k-mesh) to 3.1 min (6×6×6 k-mesh) on 16 vCPUs (AMD EPYC), summing to 10 min.", "r²SCAN relaxation in a fixed cell, 6 runs (64 atoms, 3×3×3 k-mesh, spin-polarised): from 33 s (4 steps) to 91 s (5 steps) on 16 vCPUs (AMD EPYC), summing to 5.3 min.", "r²SCAN single point, 3 runs (64 atoms, 3×3×3 k-mesh, spin-polarised): 88 s to 2.8 min each on 16 vCPUs (AMD EPYC), summing to 5.8 min.", "Together these used 5.7 vCPU-hours.", "Its runs, timed or not, include those on the perfect crystal, but not any shared ones behind its elements' energies and its competing phases."]}}